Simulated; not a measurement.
{"formula": "Ba3PtSn3", "space_group": "C2/m", "property": "Bader charges", "method": {"name": "r²SCAN, with Bader's analysis of the density", "program": "our DFT code", "known_error": "In our tests on over 100 crystals, our DFT code's and VASP's mean charges of an element differed by 0.01 e in the median, and by about 0.3 e at most, in perchlorates, where our DFT code's match a calculation with all the electrons."}, "notes": ["Sites are numbered by element in the order of the structure's list, and are given only where an element's atoms differ by 0.05 e or more.", "A Bader charge is not an oxidation state: in a salt it's usually smaller, and in an alloy it also counts how the atoms share the space.", "Our own script averages the atoms' charges, and gives any maximum of the density on a bond between two like atoms of a non-metal or metalloid to those atoms.", "Electrons between the atoms, as in an electride, count as an atom's unless the density has a maximum there.", "The values leave out spin–orbit coupling."], "values": {"mean_charges_e": {"Ba": 1.2, "Pt": -1.4, "Sn": -0.74}, "charges_of_unlike_sites_e": {"Ba1": 1.24, "Ba2": 1.18, "Ba3": 1.19, "Sn1": -0.05, "Sn2": -1.17, "Sn3": -0.99}, "mean_basin_volumes_Å3": {"Ba": 31.0, "Pt": 31.8, "Sn": 39.0}}, "structure": {"cell": {"a": 12.485, "b": 4.934, "c": 16.534, "beta": 108.25}, "sites": [["Ba", "4i", 0.0086, 0, 0.387], ["Ba", "4i", 0.1049, 0, 0.9197], ["Ba", "4i", 0.2388, 0, 0.2347], ["Pt", "4i", 0.2803, 0, 0.6132], ["Sn", "4i", 0.3077, 0, 0.4572], ["Sn", "4i", 0.3979, 0, 0.923], ["Sn", "4i", 0.4595, 0, 0.7613]], "relaxed_in": "r²SCAN", "starting_structure": "a calculated one from the Alexandria database"}, "ground_state": {"method": "r²SCAN", "program": "our DFT code", "energy_above_hull_meV_per_atom": 79, "magnetic_order": "none"}, "run_times": {"this_property": ["Our DFT code, r²SCAN single point with Bader charges (14 atoms, 200 k-points): 16 s on 16 vCPUs (AMD EPYC)."]}}